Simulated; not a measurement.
{"formula": "Sr2NiAuIn4", "space_group": "Amm2", "property": "plasma frequency and Fermi velocity", "method": {"name": "r²SCAN", "program": "The DFT code and BoltzTraP2 26.3.1", "known_error": "In our tests on 28 metals, its plasma frequencies missed the measured ones by 13% in the median and were mostly too high, most of all in the magnets Fe and FeSn, at 1.7 and 2.6 times the measured."}, "notes": ["BoltzTraP2 interpolated the bands from 1212 irreducible k-points. The sums over the Fermi surface are at 300 K, without spin–orbit coupling. The plasma frequency is Drude's, unscreened. All electrons are taken to have one mean free path λ, which isn't calculated. Correlations that make electrons heavier are left out."], "structure": {"cell": {"a": 7.842, "b": 4.452, "c": 11.377}, "sites": [["Sr", "2a", 0, 0, 0], ["Sr", "2b", 0.5, 0, 0.1119], ["Ni", "2a", 0, 0, 0.2744], ["Au", "2b", 0.5, 0, 0.8311], ["In", "4c", 0.1852, 0, 0.7092], ["In", "4c", 0.2901, 0, 0.3968]], "relaxed_in": "r²SCAN", "starting_structure": "a calculated one from the Open Quantum Materials Database"}, "values": {"plasma_frequency_eV": 4.18, "rms_fermi_velocity_1e5_m_per_s": 6.25, "resistivity_times_mean_free_path_1e-16_ohm_m2": 18.7, "lowest_plasma_frequency_eV": 3.58, "highest_plasma_frequency_eV": 4.54, "resistivity_times_mean_free_path_along_best_axis_1e-16_ohm_m2": 16.7, "resistivity_times_mean_free_path_along_worst_axis_1e-16_ohm_m2": 23.2}, "ground_state": {"method": "r²SCAN", "program": "dft", "energy_above_hull_meV_per_atom": 52, "magnetic_order": "none"}, "notes_on_the_results": {"notes": ["The plasma frequency is 4.54 eV along a, 4.37 along b and 3.58 along c, with a root mean square of 4.18. On their own k-mesh, these sums have 0.42 states per eV and atom at the Fermi level.", "The resistivity times λ is 16.7 × 10⁻¹⁶ Ω m² along a, 17.4 along b and 23.2 along c, with a harmonic mean of 18.7."]}, "run_times": {"this_property": ["r²SCAN single point with band energies (8 atoms, 240 k-points, bands at 83 k-points): 40 s on 4 vCPUs (AMD EPYC).", "r²SCAN single point with band energies, 6 runs (8 atoms, 240 k-points): from 19 s (bands at 460 k-points) to 45 s (bands at 1,212 k-points) on 16 vCPUs (AMD EPYC), summing to 3.0 min.", "BoltzTraP2, band interpolation and Boltzmann transport, 4 runs (8 atoms, 6 bands): from 4 s (83 irreducible k-points) to 14 s (1,212 irreducible k-points) on 4 vCPUs (AMD EPYC), summing to 32 s.", "Together these used 53 vCPU-minutes."]}}